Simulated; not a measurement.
{"formula": "PdPt5Te12", "space_group": "C2/m", "property": "plasma frequency and Fermi velocity", "method": {"name": "r²SCAN+rVV10", "program": "The DFT code and BoltzTraP2 26.3.1", "known_error": "In our tests on 28 metals, its plasma frequencies missed the measured ones by 13% in the median and were mostly too high, most of all in the magnets Fe and FeSn, at 1.7 and 2.6 times the measured."}, "notes": ["BoltzTraP2 interpolated the bands from 15065 irreducible k-points. The sums over the Fermi surface are at 300 K, without spin–orbit coupling. The plasma frequency is Drude's, unscreened. All electrons are taken to have one mean free path λ, which isn't calculated. Correlations that make electrons heavier are left out."], "structure": {"cell": {"a": 6.926, "b": 11.992, "c": 11.566, "beta": 101.45}, "sites": [["Pd", "2a", 0, 0, 0], ["Pt", "2d", 0, 0.5, 0.5], ["Pt", "4g", 0, 0.3334, 0], ["Pt", "4h", 0, 0.1666, 0.5], ["Te", "4i", 0.1271, 0, 0.3788], ["Te", "4i", 0.2943, 0, 0.8772], ["Te", "8j", 0.126, 0.3331, 0.3777], ["Te", "8j", 0.2082, 0.1676, 0.123]], "relaxed_in": "r²SCAN+rVV10", "starting_structure": "a calculated one from the Alexandria database"}, "values": {"plasma_frequency_eV": 2.29, "rms_fermi_velocity_1e5_m_per_s": 3.72, "resistivity_times_mean_free_path_1e-16_ohm_m2": 39.0, "lowest_plasma_frequency_eV": 2.16, "highest_plasma_frequency_eV": 2.37, "resistivity_times_mean_free_path_along_best_axis_1e-16_ohm_m2": 36.4, "resistivity_times_mean_free_path_along_worst_axis_1e-16_ohm_m2": 43.8}, "ground_state": {"method": "r²SCAN+rVV10", "program": "dft", "energy_above_hull_meV_per_atom": 16, "magnetic_order": "none"}, "notes_on_the_results": {"notes": ["The plasma frequency is 2.37 eV at 11° from a, 2.34 along b and 2.16 at 11° from the normal to the ab plane, with a root mean square of 2.29. On their own k-mesh, these sums have 0.38 states per eV and atom at the Fermi level.", "The resistivity times λ is 36.4 × 10⁻¹⁶ Ω m² at 7° from a, 37.5 along b and 43.8 at 7° from the normal to the ab plane, with a harmonic mean of 39.0."]}, "run_times": {"this_property": ["r²SCAN+rVV10 single point with band energies, 40 runs (18 atoms, 135 k-points): from 40 s (bands at 53 k-points) to 5.1 min (bands at 880 k-points) on 16 vCPUs, summing to 1.8 h.", "BoltzTraP2, band interpolation and Boltzmann transport, 5 runs (18 atoms, 7 bands): from 3 s (53 irreducible k-points) to 36 s (2,640 irreducible k-points) on 4 vCPUs (AMD EPYC), summing to 51 s.", "BoltzTraP2, band interpolation and Boltzmann transport, 2 runs (18 atoms, 7 bands): 2.4 min (7,391 irreducible k-points) and 11 min (15,065 irreducible k-points) on 32 vCPUs.", "Together these used 36 vCPU-hours."]}}